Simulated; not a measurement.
{"formula": "RbSi", "space_group": "P-43n", "property": "effective masses", "method": {"name": "r²SCAN without spin–orbit coupling or phonons, as the bare bands' conductivity masses, averaged over each edge's carriers at 300 K", "program": "The DFT code and BoltzTraP2 26.3.1", "known_error": "In our tests against HSE06 with spin–orbit coupling, r²SCAN's mean masses were 8% off for the electrons of 12 semiconductors and 13% off for the holes of nine, which were mostly too light."}, "notes": ["The distance to the next band is the least at one k-point, among the states within 0.1 eV of the edge.", "The remaining notes are on the crystal's structure and ground state.", "The gap in r²SCAN is typically 20 to 30% too narrow, by our tests."], "structure": {"cell": {"a": 13.097}, "sites": [["Rb", "8e", 0.1668, 0.1668, 0.1668], ["Rb", "24i", 0.0648, 0.1407, 0.6637], ["Si", "8e", 0.4348, 0.4348, 0.4348], ["Si", "24i", 0.0602, 0.4295, 0.6856]], "relaxed_in": "r²SCAN", "starting_structure": "a measured one from the Crystallography Open Database"}, "values": {"electron_mass_mₑ": 1.3, "electron_density_of_states_mass_mₑ": 3.7, "effective_density_of_conduction_states_at_300_K_per_cm3": 1.7e+20, "conduction_bottom_at": "X", "distance_to_the_next_conduction_band_eV": 0.0, "hole_mass_mₑ": 2.0, "hole_density_of_states_mass_mₑ": 7.3, "effective_density_of_valence_states_at_300_K_per_cm3": 5e+20, "valence_top_at": "M", "distance_to_the_next_valence_band_eV": 0.0}, "ground_state": {"method": "r²SCAN", "program": "dft", "energy_above_hull_meV_per_atom": 0, "magnetic_order": "none"}, "notes_on_the_results": {"notes": ["Two bands meet at the conduction bottom, to within 5 meV.", "The valence band comes within 0.02 eV of its top at X too."]}, "run_times": {"this_property": ["r²SCAN single point with band energies, 7 runs (64 atoms, 4 k-points): from 11 s (bands at 1 k-point) to 16 min (bands at 320 k-points) on 16 vCPUs, summing to 44 min.", "BoltzTraP2, band interpolation and Boltzmann transport (64 atoms, 24 bands, 273 irreducible k-points): 6 s on 4 vCPUs (Intel Xeon).", "Together these used 12 vCPU-hours."]}}